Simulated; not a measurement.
{"material": "SrPt3Al2", "space_group": "P6/mmm (191)", "method": "Plane-wave PAW DFT in our DFT code, on a perfect, fully ordered crystal, which may really be disordered, or stable only at another pressure or temperature. The main method, r²SCAN, relaxed it at 0 K within its space group, and searched its primitive cell for a lower electronic or magnetic state. Its Fermi surface is in r²SCAN, PBEsol, LAK (the meta-GGA of Lebeda, Aschebrock and Kümmel), HSE06 and r²SCAN with spin–orbit coupling, all from that structure and any moments, with no further search. Spin–orbit coupling is left out unless it's named. The interpolated bands were cut into sheets at a row of energies, for a thermal mean at 295 K, and Chambers's formula was summed over the electrons' semiclassical orbits on them, without magnetic breakdown. Except in any section on phonons, the scattering isn't calculated. Every state is assumed to have either the same mean free path λ or the same relaxation time, whose size then cancels from the weak-field Hall coefficient. In r²SCAN, PBEsol, LAK and HSE06 the sheets are the program's coarser ones, since the run with the usual ones failed. The Hall tensors for assumed scattering in r²SCAN, PBEsol, LAK and HSE06, at 295 K, and any bands' parts of them, come instead from further runs, in which our own code summed the weak-field limit of Chambers's formula over the sheets' triangles, with no orbits. Those sheets were cut at the usual accuracy, though in PBEsol, LAK and HSE06 without the program's optional refinement.", "definitions": "The Hall tensor R is that of E = (R B) × J, and is negative for electrons. Its mean is a third of its trace. The Hall density is 1/|eR|, from that mean, and counts the carriers only for a single round pocket. ρλ is the resistivity times an equal path, and its mean is that of the mean conductivity. The Hall mobility is the size of the mean R over the mean resistivity, so in an anisotropic metal it mixes directions. It's left out where the anisotropy is extreme, or puts it above the mobility for every choice of axes. The ballistic conductance is per area of the named plane. x lies along a, y in the plane of a and b, and z at right angles to both.", "tests": "Our tests, as shares of a Hall tensor's largest component (or of 0.5e-10 m³/C, if that is more), for assumed scattering: in the main method, finer meshes and sheets moved about 4,000 metals' tensors at 0 K by a median 0.3%, about one in 100 by over 10%, and the worst by 56%. Our own sum over the triangles stands in for the orbits where the usual sheets failed, where ρλ differs over tenfold between directions, or where the tensors at 0 and 295 K lie very far apart. In PBEsol, VASP with BoltzTraP2 repeated 131 cells of up to 8 atoms within a median 2.5% for equal paths and 5% for equal times, though a tenth were over about 20% off, and the worst 73%. The finer settings moved the mean transverse magnetoresistance at 100 T nm by a median 0.3% of itself and up to 20%, where it's over 0.001%. HSE06's k-mesh is twice as coarse as the others', and neither it nor the phonons' meshes were tested.", "lab_check": "Our Hall coefficients missed their lab check, which was fixed beforehand for equal paths. In 15 nonmagnetic compounds at room temperature, two of them silicides and none an aluminide, the main method's differed from the measured ones by a median 59%, with one sign wrong, and 5 of 14 elements' signs were wrong too. For equal times the compounds' differed by 57%, with no sign wrong. With the phonons' own scattering they differed by 39%, with no sign wrong, in the 14 that gave a value. Most of the measurements are of films or were read off figures, and three doubtful ones were left out. Other studies of three of our worst misses, which we looked for only afterwards, differ from those used by up to tenfold and lie nearer to ours, so these figures may overstate our errors up to twofold.", "doubts": ["Some of these results are doubtful; see the notes after them."], "with_the_phonons'_scattering": "Its phonons weren't calculated, so its stability is unchecked too.", "Hall_coefficient_at_295_K_for_assumed_scattering_1e-10_m3_C": {"r²SCAN": {"equal_mean_free_paths": {"field along a": 4.13, "field along c": -8.68, "mean": -0.141}, "equal_relaxation_times": {"field along a": 0.872, "field along c": -3.5, "mean": -0.586}}, "PBEsol": {"equal_mean_free_paths": {"field along a": 2.81, "field along c": -8.14, "mean": -0.845}, "equal_relaxation_times": {"field along a": -0.291, "field along c": -2.82, "mean": -1.13}}, "LAK": {"equal_mean_free_paths": {"field along a": 4.39, "field along c": -9.45, "mean": -0.227}, "equal_relaxation_times": {"field along a": 1.27, "field along c": -4.37, "mean": -0.609}}, "HSE06": {"equal_mean_free_paths": {"field along a": 3.92, "field along c": -8.87, "mean": -0.346}, "equal_relaxation_times": {"field along a": 0.931, "field along c": -3.8, "mean": -0.645}}, "r²SCAN with spin–orbit coupling": {"equal_mean_free_paths": {"field along a": 2.81, "field along c": -13.1, "mean": -2.5}, "equal_relaxation_times": {"field along a": -0.32, "field along c": -4.08, "mean": -1.57}}}, "its_mean_for_equal_paths": {"sign": "All 5 methods with a value have it negative, though they share that assumption.", "range_across_methods_1e-10_m3_C": 2.36, "as_percent_of_their_mean_size": 290.0}, "from_that_mean": {"PBEsol": {"sign": "as of electrons", "Hall_density_1e22_per_cm3": 7.39, "Hall_density_per_atom": 1.35, "Hall_mobility_for_each_nm_of_path_cm2_V_s": 0.534}, "r²SCAN with spin–orbit coupling": {"sign": "as of electrons", "Hall_density_1e22_per_cm3": 2.5, "Hall_density_per_atom": 0.456, "Hall_mobility_for_each_nm_of_path_cm2_V_s": 1.39}}, "by_band_in_r²SCAN_for_equal_paths": {"about": "The bands near the Fermi level, upwards in energy, but for those with next to no part. Two that a screw axis sticks together on a face of the zone count as one.", "bands": [{"percent_of_the_conductivity": 46.3, "part_of_the_mean_Hall_coefficient_1e-10_m3_C": 4.17}, {"percent_of_the_conductivity": 34.1, "part_of_the_mean_Hall_coefficient_1e-10_m3_C": -0.526}, {"percent_of_the_conductivity": 19.5, "part_of_the_mean_Hall_coefficient_1e-10_m3_C": -3.79}]}, "magnetoresistance": {"about": "The rise of the resistivity in a field, in % and to no finer than 0.001, for equal paths. It depends only on the field times the path. A mean is over fields and currents along x, y and z. These values have no lab check.", "transverse_mean": {"r²SCAN": {"100 T nm": 2.8, "1000 T nm": 62.0}, "PBEsol": {"100 T nm": 2.7, "1000 T nm": 61.0}, "LAK": {"100 T nm": 2.8, "1000 T nm": 61.0}, "HSE06": {"100 T nm": 3.0, "1000 T nm": 64.0}, "r²SCAN with spin–orbit coupling": {"100 T nm": 2.3, "1000 T nm": 51.0}}, "longitudinal_mean": {"r²SCAN": {"100 T nm": 1.4, "1000 T nm": 26.0}, "PBEsol": {"100 T nm": 1.3, "1000 T nm": 25.0}, "LAK": {"100 T nm": 1.4, "1000 T nm": 27.0}, "HSE06": {"100 T nm": 1.7, "1000 T nm": 26.0}, "r²SCAN with spin–orbit coupling": {"100 T nm": 1.1, "1000 T nm": 22.0}}, "in_r²SCAN_at_100_T_nm": {"field along x": {"current along x": 2.0, "current along y": 5.2, "current along z": 1.7}, "field along y": {"current along x": 5.1, "current along y": 2.3, "current along z": 1.8}, "field along z": {"current along x": 1.5, "current along y": 1.5, "current along z": 0.12}}}, "Fermi_surface": {"r²SCAN": {"rho_lambda_1e-16_ohm_m2": {"along a": 34.7, "along c": 7.31, "mean": 15.4}, "mean_speed_1e5_m_s": 10.3, "ballistic_conductance_1e15_S_m2": {"(0001)": 0.756, "(10-10)": 0.266, "(11-20)": 0.281, "(10-11)": 0.642}}, "PBEsol": {"rho_lambda_1e-16_ohm_m2": {"along a": 35.4, "along c": 7.52, "mean": 15.8}, "mean_speed_1e5_m_s": 9.75, "ballistic_conductance_1e15_S_m2": {"(0001)": 0.734, "(10-10)": 0.262, "(11-20)": 0.275, "(10-11)": 0.625}}, "LAK": {"rho_lambda_1e-16_ohm_m2": {"along a": 34.8, "along c": 7.2, "mean": 15.3}, "mean_speed_1e5_m_s": 10.5, "ballistic_conductance_1e15_S_m2": {"(0001)": 0.767, "(10-10)": 0.267, "(11-20)": 0.281, "(10-11)": 0.65}}, "HSE06": {"rho_lambda_1e-16_ohm_m2": {"along a": 38.2, "along c": 7.44, "mean": 16.1}, "mean_speed_1e5_m_s": 11.7, "ballistic_conductance_1e15_S_m2": {"(0001)": 0.739, "(10-10)": 0.247, "(11-20)": 0.26, "(10-11)": 0.623}}, "r²SCAN with spin–orbit coupling": {"rho_lambda_1e-16_ohm_m2": {"along a": 45.5, "along c": 8.09, "mean": 17.9}, "mean_speed_1e5_m_s": 9.9, "ballistic_conductance_1e15_S_m2": {"(0001)": 0.676, "(10-10)": 0.217, "(11-20)": 0.229, "(10-11)": 0.566}}}, "at_0_K": {"Hall_coefficient_1e-10_m3_C": {"r²SCAN": {"equal_mean_free_paths": {"field along a": 4.69, "field along c": -8.61, "mean": 0.259}, "equal_relaxation_times": {"field along a": 1.11, "field along c": -3.49, "mean": -0.426}}}, "largest_change_of_a_component_with_finer_meshes_and_sheets_in_r²SCAN": {"equal_mean_free_paths": {"1e-10_m3_C": 0.01, "percent_of_the_largest_component": 0.1}, "equal_relaxation_times": {"1e-10_m3_C": 0.046, "percent_of_the_largest_component": 1.3}}}, "copper_calculated_likewise": {"Hall_coefficient_at_295_K_1e-10_m3_C": {"with_the_phonons'_scattering": {"r²SCAN": -0.399, "PBEsol": -0.389, "RPBE": -0.477}, "equal_mean_free_paths": {"r²SCAN": -0.357, "PBEsol": -0.358, "LAK": -0.35, "HSE06": -0.375}, "equal_relaxation_times": {"r²SCAN": -0.452, "PBEsol": -0.453, "LAK": -0.444, "HSE06": -0.472}}, "transverse_magnetoresistance_at_100_T_nm_percent": {"r²SCAN": 0.027, "PBEsol": 0.027, "LAK": 0.027, "HSE06": 0.028}}, "structure_in_r²SCAN": {"conventional_cell": {"lengths_A": [5.6931, 5.6931, 3.8987], "angles_deg": [90.0, 90.0, 120.0]}, "primitive_vectors_A": [[5.6931, 0.0, 0.0], [-2.8465, 4.9304, 0.0], [0.0, 0.0, 3.8987]], "fractional_sites": [["Sr", 0.0, 0.0, 0.0], ["Pt", 0.5, 0.0, 0.5], ["Pt", 0.0, 0.5, 0.5], ["Pt", 0.5, 0.5, 0.5], ["Al", 0.3333, 0.6667, 0.0], ["Al", 0.6667, 0.3333, 0.0]]}, "notes_on_the_results": {"doubts": ["In HSE06 the program warned of a possible lower state, with a gap or unpaired spins, though true metals can get that warning too. None was searched for.", "In r²SCAN its bands' parts of the mean Hall coefficient for equal paths nearly cancel, so unequal scattering could change even its sign.", "In r²SCAN its ρλ differs 4.8-fold between directions, so a polycrystal's Hall coefficient can lie far from this mean."]}, "run_times": ["r²SCAN relaxation of the crystal, with a search for lower electronic states, in our DFT code (6 atoms): 89 s on 32 vCPUs (Intel Xeon).", "r²SCAN Fermi sheets at 295 K, with their orbits in a magnetic field, in our DFT code, in which at least one calculation stopped for want of memory: 33 s on 16 vCPUs (AMD EPYC).", "r²SCAN Fermi sheets at 295 K, with their orbits in a magnetic field, in our DFT code (6 atoms): 108 s on 16 vCPUs (AMD EPYC 9755).", "r²SCAN Fermi sheets at 0 K, with their orbits in a magnetic field, in our DFT code, 2 runs (6 atoms): 31 to 101 s each on 16 vCPUs (AMD EPYC 9755, Intel Xeon).", "PBEsol Fermi sheets at 295 K, with their orbits in a magnetic field, in our DFT code, in which at least one calculation stopped for want of memory: 39 s on 16 vCPUs (AMD EPYC).", "PBEsol Fermi sheets at 295 K, with their orbits in a magnetic field, in our DFT code (6 atoms): 39 s on 16 vCPUs (Intel Xeon).", "LAK Fermi sheets at 295 K, with their orbits in a magnetic field, in our DFT code, in which at least one calculation stopped for want of memory: 80 s on 16 vCPUs (AMD EPYC).", "LAK Fermi sheets at 295 K, with their orbits in a magnetic field, in our DFT code (6 atoms): 27 s on 16 vCPUs (AMD EPYC).", "HSE06 Fermi sheets at 295 K, with their orbits in a magnetic field, in our DFT code, in which at least one calculation stopped for want of memory: 58 s on 16 vCPUs (AMD EPYC).", "HSE06 Fermi sheets at 295 K, with their orbits in a magnetic field, in our DFT code (6 atoms): 42 s on 16 vCPUs (AMD EPYC).", "r²SCAN with spin–orbit coupling Fermi sheets at 295 K, with their orbits in a magnetic field, in our DFT code (6 atoms): 216 s on 16 vCPUs (AMD EPYC 9755).", "r²SCAN Fermi sheets at 295 K, for the sum over their triangles, in our DFT code (6 atoms): 163 s on 16 vCPUs (Intel Xeon).", "PBEsol Fermi sheets at 295 K, for the sum over their triangles, in our DFT code (6 atoms): 24 s on 16 vCPUs (AMD EPYC).", "LAK Fermi sheets at 295 K, for the sum over their triangles, in our DFT code (6 atoms): 15 s on 16 vCPUs (AMD EPYC).", "HSE06 Fermi sheets at 295 K, for the sum over their triangles, in our DFT code (6 atoms): 41 s on 16 vCPUs (AMD EPYC)."]}